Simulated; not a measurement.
{"material": "amorphous Si₇₉H₂₁ at 2.191 g/cm³", "nominal_atomic_percent": {"H": 21.0, "Si": 79.0}, "how_its_cells_were_made": "Learned potentials (NEPs) cooled 6 melts of about 114 atoms (starting temperature 2100 to 2200 K) at 4.5 to 78 K/ps, at the stated density. Of several coolings of each, the amorphous one of lowest energy was annealed by the learned potential PET-MAD. The amorphous ones were 6 from NEP89. VASP, in r²SCAN+rVV10 without spin, then relaxed each glass's atoms at 0 K. Springs hindered gas molecules from forming while it was hot. The density is an input. So fast a quench leaves far more dangling bonds than a real film has, and the composition may really crystallise or unmix.", "cell": "Number 3 of 6. One cell's values scatter about the glass's.", "atoms_in_the_cell": {"H": 24, "Si": 90}, "structure": {"method": "A learned potential's quench, last relaxed in r²SCAN+rVV10 by our DFT code.", "cubic_cell_side_angstrom": 12.459, "positions_angstrom": {"H": [[12.1, 10.78, 0.81], [11.37, 8.42, 7.56], [7.76, 9.87, 8.91], [11.25, 7.82, 0.04], [0.34, 7.98, 4.28], [1.0, 7.53, 6.32], [9.71, 9.95, 0.47], [3.16, 5.98, 4.32], [7.14, 10.26, 11.47], [12.43, 5.7, 5.09], [9.29, 10.11, 9.78], [9.23, 9.7, 6.64], [7.73, 8.56, 5.73], [12.05, 11.85, 10.92], [6.52, 2.66, 6.72], [7.46, 10.85, 2.24], [9.76, 7.67, 4.03], [10.9, 9.32, 3.46], [8.83, 8.42, 10.39], [1.99, 11.32, 7.37], [12.41, 8.05, 1.92], [11.91, 8.89, 11.0], [10.79, 6.71, 6.17], [9.11, 9.2, 2.55]], "Si": [[0.63, 11.11, 4.71], [7.32, 0.26, 9.68], [0.97, 1.11, 1.13], [4.69, 8.53, 4.77], [11.14, 4.72, 8.71], [9.5, 11.43, 0.48], [9.82, 10.95, 6.07], [10.29, 5.41, 6.69], [3.2, 12.45, 10.29], [3.69, 7.48, 8.73], [10.01, 12.32, 2.6], [7.41, 11.7, 11.84], [2.62, 6.67, 2.43], [8.23, 1.0, 3.71], [3.04, 7.17, 0.23], [0.61, 9.02, 10.08], [1.31, 6.09, 11.68], [8.01, 5.49, 6.7], [12.23, 9.55, 8.02], [6.06, 0.98, 2.78], [9.0, 3.63, 11.17], [4.96, 0.2, 8.68], [1.79, 10.39, 2.84], [4.84, 6.82, 3.17], [4.23, 4.39, 10.04], [6.85, 9.41, 4.88], [1.23, 4.74, 2.32], [7.67, 9.44, 2.71], [10.92, 2.38, 8.66], [1.0, 8.22, 2.97], [10.64, 12.3, 11.18], [8.32, 7.01, 10.33], [5.11, 5.68, 8.29], [0.13, 0.91, 7.96], [2.51, 3.4, 8.76], [7.42, 2.59, 9.79], [6.4, 7.12, 11.66], [4.95, 3.02, 2.49], [2.03, 10.59, 11.19], [4.67, 12.35, 4.31], [11.52, 1.63, 2.38], [1.05, 11.27, 0.8], [8.69, 6.79, 0.99], [1.54, 10.08, 6.63], [4.24, 1.05, 12.06], [3.04, 1.39, 5.22], [5.13, 8.55, 10.31], [8.96, 3.2, 3.89], [4.75, 4.35, 6.35], [5.08, 10.65, 7.47], [6.49, 9.21, 8.57], [8.31, 0.22, 5.92], [12.27, 2.37, 4.51], [10.71, 2.12, 10.99], [4.67, 5.61, 12.03], [7.52, 3.37, 7.58], [4.0, 10.3, 3.4], [1.68, 4.0, 0.13], [10.09, 3.47, 1.91], [1.91, 3.3, 4.13], [9.44, 6.47, 3.22], [0.9, 5.11, 8.27], [2.77, 5.03, 5.42], [0.86, 0.72, 5.72], [1.6, 6.92, 9.56], [1.55, 1.51, 9.73], [5.94, 3.94, 0.64], [3.58, 8.95, 6.83], [3.98, 2.26, 7.22], [4.99, 10.01, 1.3], [11.34, 5.39, 2.17], [8.24, 4.42, 0.74], [7.08, 6.93, 8.27], [10.14, 5.57, 10.62], [0.92, 6.05, 6.18], [0.45, 2.28, 11.65], [11.49, 6.36, 12.42], [6.3, 11.52, 5.76], [5.52, 2.76, 11.09], [9.31, 2.04, 7.05], [6.31, 7.91, 1.52], [11.12, 11.55, 7.88], [5.53, 4.75, 4.08], [7.82, 5.14, 4.37], [3.04, 2.35, 1.15], [3.72, 9.28, 11.99], [10.51, 3.39, 5.55], [9.39, 11.55, 9.39], [10.9, 10.68, 4.05], [5.71, 12.2, 0.83]]}}, "density": {"method": "It's an input.", "g_per_cm3": 2.19}, "pressure": {"method": "The static pressure at that density, in r²SCAN+rVV10 by our DFT code.", "known_error": "It was within 1.5 GPa of VASP's in 19 films. It depends on the quench, and isn't a prediction of a deposited film's stress.", "gpa": 2.7}, "thermal_conductivity": {"method": "Calculated by the harmonic theory of Allen and Feldman, in r²SCAN+rVV10 without spin, by our plane-wave PAW DFT code. That relaxed the cell's atoms again at its volume, to 0.003 eV/Å, and found its force constants by perturbation theory, at 500 eV and the k-point (¼, ¼, ¼). They were interpolated to 4×4×4 wavevectors, with the long-ranged forces of the Born charges. A mode's diffusivity sums its couplings to the others by the heat flux, and we gave that sum's delta function a Gaussian's standard deviation of 1.2 meV, which is four spacings of the lower half of the modes. The modes have Bose–Einstein statistics, and the structure is frozen at every temperature. Anharmonicity, the long free paths of sound waves, any electrons' heat and a film's interfaces are left out.", "known_error": "It failed its check, and can read far too low. For 17 films of silicon nitride, silicon and carbon at room temperature, it gave a median 0.7 of the measured value, and 0.4 to 1.0 for eight in ten. It told them apart no better than one constant does. Hydrogenated silicon came out at a third of the measured value, and a bulk diamond-like carbon at under a tenth. Three carbon films read 0.8 to 1.5 at room temperature, and 0.4 to 0.9 at 100 K.", "cautions": ["Some of these results are doubtful; see the notes after them."], "at_300_k_w_per_m_k": 0.626, "along_x_y_and_z_at_300_k_w_per_m_k": [0.659, 0.522, 0.698], "by_temperature_w_per_m_k": {"100 K": 0.384, "150 K": 0.495, "200 K": 0.561, "250 K": 0.601, "300 K": 0.626, "400 K": 0.655, "500 K": 0.669, "600 K": 0.678}, "notes_on_the_results": {"cautions": ["In this cell, halving or doubling the Gaussian changes the value at 100 K by 13%."]}}, "dielectric_response": {"method": "Perturbation theory in r²SCAN+rVV10 by our DFT code, on a shifted 2×2×2 mesh, with the ions' part from the harmonic modes at Γ. One soft mode can dominate that part in a cell.", "known_error": "These weren't checked against measurements, and defect levels in a quenched cell's gap can inflate them. In 16 cells the electronic constant was a median 7% above that of a method in VASP, and the static one 11%.", "electronic_dielectric_constant": 13.6, "static_dielectric_constant": 14.8, "mean_born_charges_e": {"H": -0.63, "Si": 0.17}}, "run_times": ["r²SCAN+rVV10 relaxation, perturbation theory with a field and Allen–Feldman sums in our DFT code (114 atoms): 1,802 s on 16 vCPUs (AMD EPYC)."]}